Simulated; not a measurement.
{"formula": "CuScO2", "space_group": "R-3m", "property": "pair of antisites", "of": {"defect": "Cu and Sc on each other's sites", "ends_as": "another defect, in which an exchanged atom lies far from the site that it was given", "charge": 0}, "method": {"name": "r²SCAN supercell, relaxed in a fixed cell", "program": "dft", "known_error": "It wasn't checked against measurement; in seven tests a larger cell changed it by up to 0.34 eV, and may change it by more where the two atoms aren't neighbours or leave their sites."}, "notes": ["Two nearby atoms of unlike elements, from among Cu and Sc, were exchanged in a supercell of 100 atoms that repeats every 10.9 Å, and all atoms were relaxed in the fixed cell.", "Only the neutral defect was calculated, though in a crystal with a gap a charged one may cost less.", "The remaining notes are on the crystal's structure and ground state.", "r²SCAN binds monovalent Cu in oxides too weakly against divalent Cu and the metal, by about 0.1 eV for each Cu atom in our test against measurement. So it makes Cu₂O unstable against CuO and Cu, though the real one is stable.", "r²SCAN puts Cu's and Ag's filled d levels too high, so such a compound's gap is typically 0.8 to 1.5 eV too narrow, and can close."], "caution": "Some of these results are doubtful; see the notes after them.", "values": {"energy_to_exchange_two_nearby_atoms_eV": 4.06}, "structure": {"cell": {"a": 3.216, "c": 17.031}, "sites": [["Cu", "3a", 0, 0, 0], ["Sc", "3b", 0, 0, 0.5], ["O", "6c", 0, 0, 0.107]], "relaxed_in": "r²SCAN", "starting_structure": "a measured one from the Crystallography Open Database"}, "ground_state": {"method": "r²SCAN", "program": "dft", "energy_above_hull_meV_per_atom": 12, "magnetic_order": "none"}, "notes_on_the_results": {"notes": ["The cheapest pair that stays exchanged is Cu–Sc (4.67 Å), whose exchange takes 4.06 eV.", "The exchanged Sc ends 1.5 Å and the exchanged Cu ends 1.2 Å from the site that it was given, so the energy is that of what the swap turns into, and not of a plain pair of antisites. The distances that shorten by 0.4 Å or more, to under 3.6 Å, are 2 Cu–Sc from 3.22 to 2.70 Å, 2 O–Sc from 3.70 to 2.17 Å, 3 Cu–Cu from 3.39 to 2.61 Å, 4 Cu–Cu from 3.22 to 2.70 Å, 2 O–Sc from 3.70 to 3.13 Å, 1 O–Sc from 4.28 to 3.57 Å and 4 more, which may include new bonds. Besides, 1 Sc and 1 Cu move by 1.2 to 1.5 Å.", "The crystal's gap in r²SCAN is 2.47 eV, and the swap leaves 4.0 electrons in it, about 0.5 eV above the valence band. Its empty levels lie down to about 0.1 eV under the conduction band, and further filled levels lie up to about 0.1 eV above the valence band.", "A learned potential (PET-OMat) gave DFT its first guess. It also pushed the atoms around this pair to look for other minima, and the lowest that it reached in that way led DFT to the same energy as another starting structure. Cu–Sc (3.39 Å) doesn't count, since on relaxing one of the two atoms goes back to its own site."]}, "run_times": {"this_property": ["The learned potential PET-OMat, relaxations of a supercell with an antisite pair, 2 runs (100 atoms, 1 defect position): 1.7 to 2.5 min each on 16 vCPUs.", "r²SCAN relaxation in a fixed cell, 4 runs (100 atoms, 2×2×2 k-mesh): from 54 s (6 steps) to 2.1 min (9 steps) on 16 vCPUs (AMD EPYC), summing to 5.8 min.", "r²SCAN single point, 7 runs (100 atoms): from 56 s (2×2×2 k-mesh, spin-polarised) to 91 s (3×3×3 k-mesh) on 16 vCPUs (AMD EPYC), summing to 8.1 min.", "r²SCAN single point, 2 runs (4 atoms): 4 s (200 k-points) and 5 s (675 k-points) on 4 vCPUs (AMD EPYC).", "Together these used 4.8 vCPU-hours.", "Its runs, timed or not, include those on the perfect crystal."]}}